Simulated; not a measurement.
{"formula": "SrBi3CuS6", "space_group": "Pmc2_1", "property": "spin–orbit splittings at the band edges", "method": {"name": "r²SCAN with spin–orbit coupling", "program": "dft", "known_error": "In our tests on 11 semiconductors with no atom heavier than tellurium, r²SCAN's split-off energies were typically 5% under the measured ones (in Carrier and Wei, arXiv:cond-mat/0403409), while its gaps are usually too narrow, and its spin splittings have had only one test against measurement (Sakano et al., arXiv:1205.3005)."}, "notes": ["The bands, and so the gap, were made self-consistent with spin–orbit coupling, with no atom moved.", "Coordinates of k are in the reciprocal axes of the conventional cell.", "The remaining notes are on the crystal's structure and ground state.", "The ground state's two gaps alone don't show whether spin–orbit coupling has inverted the bands.", "r²SCAN puts Cu's and Ag's filled d levels too high, so such a compound's gap is typically 0.6 to 1.1 eV too narrow, and can close.", "With spin–orbit coupling a gap in r²SCAN is usually too narrow, unless the bands are inverted, so it needn't be nearer the real one than the gap without."], "caution": "Some of these results are doubtful; see the notes after them.", "values": {"r²SCAN_gap_without_the_coupling_eV": 0.85, "r²SCAN_gap_with_the_coupling_eV": 0.35, "valence_top_at": "near k = (0.04, 0.5, 0)", "conduction_bottom_at": "near k = (0, 0.21, 0)", "valence_spin_splitting_meV": 33, "conduction_spin_splitting_meV": 170}, "structure": {"cell": {"a": 4.016, "b": 11.135, "c": 11.792}, "sites": [["Sr", "2a", 0, 0.2476, 0], ["Bi", "2a", 0, 0.0758, 0.2981], ["Bi", "2b", 0.5, 0.2147, 0.6665], ["Bi", "2b", 0.5, 0.4356, 0.3346], ["Cu", "2a", 0, 0.4626, 0.5873], ["S", "2a", 0, 0.0534, 0.6059], ["S", "2a", 0, 0.3112, 0.4352], ["S", "2a", 0, 0.3741, 0.7634], ["S", "2b", 0.5, 0.1068, 0.8624], ["S", "2b", 0.5, 0.2014, 0.1964], ["S", "2b", 0.5, 0.4474, 0.031]], "relaxed_in": "r²SCAN", "starting_structure": "a guess, made by putting other elements into another crystal's structure, and relaxing or resizing it with learned potentials"}, "ground_state": {"method": "r²SCAN", "program": "dft", "energy_above_hull_meV_per_atom": 2, "magnetic_order": "none"}, "notes_on_the_results": {"notes": ["In so narrow a gap the coupling may have inverted the bands, which this calculation doesn't check.", "Without the coupling, neither edge is a threefold level that lies clear of the other bands, so no split-off energy is given.", "Spins at the valence edge: the band's two branches lie 33 meV apart. The edge lies 0.065 Å⁻¹ from the zone-boundary point k = (0, 0.5, 0), where time reversal makes them meet, and 19 meV higher than the band there. The mean of the two branches is higher at the edge too, and without the coupling the edge already lies 0.06 Å⁻¹ from that point. So it has been moved by something besides the splitting, and no linear coefficient describes it. Close to that point the band's branches part by 2αk, with α of 0.62 eV Å along [1 0 0], 0.23 along [0 1 0], and next to nothing at right angles to both, which doesn't count as the edge's.", "Spins at the conduction edge: the band's two branches lie 171 meV apart. The edge lies 0.118 Å⁻¹ from Γ, where time reversal makes them meet, and 150 meV lower than the band there. The mean of the two branches is lower at the edge too, and without the coupling the edge already lies 0.18 Å⁻¹ from Γ. So it has been moved by something besides the splitting, and no linear coefficient describes it. Close to Γ the band's branches part by 2αk, with α of 2.43 eV Å along [0 1 0], 0.58 along [1 0 0], and next to nothing at right angles to both, which doesn't count as the edge's."]}, "run_times": {"this_property": ["r²SCAN+SOC single point with band energies (22 atoms, 32 k-points, with a search for the band edges over many further k-points): 3.2 min on 16 vCPUs (AMD EPYC)."]}}